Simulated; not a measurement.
{"formula": "LiBiP2Se6", "space_group": "R-3", "property": "electric field gradients and quadrupole couplings", "method": {"name": "r²SCAN+rVV10", "program": "dft", "known_error": "In our tests on 74 crystals, 83 quadrupole couplings of various elements lay typically 10% from the measured ones, and within 25% four times in five, though small ones can be far off."}, "notes": ["The gradients are for atoms at rest. Vzz is the tensor's principal value of largest size. A coupling is the size of eQVzz/h, for the isotope's tabulated quadrupole moment Q (Stone, IAEA, INDC(NDS)-0833, 2021, and for Bi arXiv:2503.19488). A site's number counts its element's sites in the structure's order. The gradients are calculated with harder PAW data than usual, which can change the gradients at elements other than Bi by about a tenth.", "Spin–orbit coupling is left out, which can move the gradients at and beside Bi. In our tests it moved some heavy elements' by next to nothing, and Bi's in Bi₂Se₃ by over half.", "The remaining notes are on the crystal's structure and ground state.", "Without spin–orbit coupling, the gap in r²SCAN+rVV10 of a compound of Pb, Bi or Po can be far wider than the real one, as it is in PbTe and Bi₂Te₃.", "With spin–orbit coupling a gap in r²SCAN+rVV10 is usually too narrow, so it needn't be nearer the real one than the gap without."], "structure": {"cell": {"a": 6.599, "c": 40.314}, "sites": [["Li", "6c", 0, 0, 0.0852], ["Bi", "6c", 0, 0, 0.415], ["P", "6c", 0, 0, 0.2226], ["P", "6c", 0, 0, 0.2783], ["Se", "18f", -0.0016, 0.3676, 0.3729], ["Se", "18f", 0.0097, 0.6542, 0.4603]], "relaxed_in": "r²SCAN+rVV10", "starting_structure": "a guess, made by putting other elements into another crystal's structure, and relaxing or resizing it with learned potentials"}, "values": {"sites": {"Li": {"Vzz_1e21_V_per_m2": -0.015, "asymmetry": 0.0, "isotope": "7Li", "quadrupole_coupling_size_MHz": 0.014, "highest_NQR_line_MHz": 0.007}, "Bi": {"Vzz_1e21_V_per_m2": 2.58, "asymmetry": 0.0, "Vzz_axis": "along c", "isotope": "209Bi", "quadrupole_coupling_size_MHz": 26.3, "highest_NQR_line_MHz": 4.39}, "P1": {"Vzz_1e21_V_per_m2": -0.105, "asymmetry": 0.0}, "P2": {"Vzz_1e21_V_per_m2": 0.3, "asymmetry": 0.0}, "Se1": {"Vzz_1e21_V_per_m2": 43.3, "asymmetry": 0.54}, "Se2": {"Vzz_1e21_V_per_m2": 43.3, "asymmetry": 0.57}}}, "ground_state": {"method": "r²SCAN+rVV10", "program": "dft", "energy_above_hull_meV_per_atom": 0, "magnetic_order": "none"}, "notes_on_the_results": {"notes": ["By Löwdin's projections, Bi's p orbital along the axis of Vzz holds 0.76 electrons, and the two across it 0.78 each on average. These counts move charge from anions to cations, so they compare only between sites with like neighbours, and to about 0.03 electron. In our tests an imbalance of under 0.2 electron followed the gradient poorly."]}, "run_times": {"this_property": ["r²SCAN+rVV10 single point with electric field gradients (20 atoms, 98 k-points, 800 eV cutoff): 42 s on 16 vCPUs (Intel Xeon).", "r²SCAN+rVV10 single point (20 atoms, 98 k-points): 33 s on 16 vCPUs (Intel Xeon).", "Together these used 20 vCPU-minutes."]}}